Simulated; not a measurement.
{"formula": "CaCuAs", "space_group": "P6_3/mmc", "property": "point defect", "of": {"defect": "Tb on Ca's site"}, "method": {"name": "r²SCAN supercell at one k-point, searched from several starting structures in PBEsol, corrected for its size, and set against HSE06's band edges, with the 4f electrons of Tb held in the core, as many as Tb³⁺ has", "program": "VASP 6.6.1, with our DFT code for the band edges and the permittivity, and pydefect 0.10.1 for the correction", "known_error": "This sort of defect wasn't checked systematically, but donors' levels deeper than 0.1 eV were 0.4 eV from measured ones on average, and anion vacancies' 0.6 eV; any level at which the 4f shell of Tb gains or loses an electron is missing, and so is any charge that needs one; formation energies were 0.5 eV off for Schottky and Frenkel pairs, nearly all in halides, and a like calculation of neutral oxygen vacancies was 0.8 eV off."}, "notes": ["Charges from +1 to −3 were calculated, in a supercell of 48 atoms whose images lie 10.7 Å apart. There, at one mean-value k-point, away from Γ, VASP relaxed 18 defect structures with PBEsol, and then, with r²SCAN, the best at each charge that the defect held. A relaxation stops, often at its first step in the second functional, once it is predicted to gain under 4 meV more in the first or 8 meV in the second, and that gain is counted. One that runs out of steps may have up to 50 meV left. The size correction (after Kumagai and Oba) uses a static permittivity of 20 to 22 by axis."], "caution": "Some of these results are doubtful; see the notes after them.", "values": {"host_band_gap_eV": 0.52, "stable_charges": [1, 0], "transition_levels": [{"charges": "+1/0", "above_valence_band_eV": 0.4, "below_conduction_band_eV": 0.12, "kind": "probably a shallow donor"}], "formation_energy_with_fermi_level_at_valence_band_top_eV": {"+1": 0.8, "0": 1.19}, "formation_energy_with_fermi_level_in_mid_gap_eV": 1.05, "growth_for_these_energies": {"favours_the_defect": "most", "chemical_potentials_from_elements_at_0_K_eV": {"Tb": -2.01, "Ca": -1.2}, "in_equilibrium_with": ["elemental Cu", "solid TbAs from the Materials Project"]}, "unpaired_electrons_outside_4f_shells": {"+1": 0, "0": 1}}, "structure": {"cell": {"a": 4.158, "c": 7.945}, "sites": [["Ca", "2a", 0, 0, 0], ["Cu", "2c", "1/3", "2/3", 0.25], ["As", "2d", "1/3", "2/3", 0.75]], "relaxed_in": "r²SCAN", "starting_structure": "a calculated one from the Materials Project"}, "ground_state": {"method": "r²SCAN", "program": "our DFT code", "energy_above_hull_meV_per_atom": 0, "magnetic_order": "none"}, "notes_on_the_results": {"notes": ["Aligned by the mean electrostatic potential, HSE06's valence-band top lies 0.27 eV below r²SCAN's, and its conduction-band bottom 0.12 eV above r²SCAN's, whose gap is 0.13 eV with the supercell's settings. Unless it is said below, a deep level stays put while those edges move, so its depth changes by that edge's shift.", "At a charge of 0 the electron has a wide orbital made of the band's own states, so that electron's energy is counted from the conduction-band bottom, and moves with it from r²SCAN to HSE06.", "At a charge of +1, it has 6 As at 3.05 to 3.07 Å, 6 Cu at 3.09 Å and 8 Ca at 3.96 to 4.19 Å, where Ca had 6 Cu at 3.12 Å, 6 As at 3.12 Å and 8 Ca at 3.97 to 4.16 Å. At a charge of 0, with one unpaired electron and 37% of the atoms' spin on one Tb, it has 6 Cu at 3.05 to 3.11 Å, 6 As at 3.09 Å and 8 Ca at 3.98 to 4.17 Å, where Ca had 6 Cu at 3.12 Å, 6 As at 3.12 Å and 8 Ca at 3.97 to 4.16 Å.", "The 4f electrons of Tb are held in the core, so any band edge, level or trapping that they would bring is left out. At a charge of −1 the extra electrons spread widely from each of the search's usual starting structures that settled in PBEsol, whose conduction band lies too low. So four distorted starting structures were relaxed again at a k-point where that band lies 0.09 eV higher. None gave a settled structure with those electrons localised in the gap. A DX centre isn't ruled out.", "With the Fermi level at the valence-band top, the formation energy is 1.73 eV at a charge of −1, 2.54 eV at −2 and 3.48 eV at −3. By these runs those charges are never stable, and in a larger cell the defect may not keep them.", "The level (+1/0) is probably shallow, since nearly all of its depth is the correction for the cell's size. Only the nearest neighbours are listed, so longer bonds may be left out.", "The remaining notes are on the crystal's structure and ground state.", "In r²SCAN, a gap as narrow as this crystal's is often half the real one, or less."]}, "run_times": {"this_property": ["Our DFT code, r²SCAN single point (6 atoms, 108 k-points): 4 s on 4 vCPUs (AMD EPYC).", "Our DFT code, HSE06 single point with band energies (6 atoms, 196 k-points, bands at 2 k-points): 40 s on 16 vCPUs (AMD EPYC).", "Our DFT code, r²SCAN single point with band energies (6 atoms, 196 k-points, bands at 4 k-points): 6 s on 4 vCPUs (AMD EPYC).", "Our DFT code, r²SCAN DFPT Γ-point phonons, permittivity and Born charges with their ground state (6 atoms, 256 k-points, further k-points of its own for the field's response): 41 s on 16 vCPUs (AMD EPYC).", "pydefect, finite-size charge corrections, 20 runs: 2 to 3 s each on 4 vCPUs, summing to 47 s.", "Its runs, timed or not, include those on the perfect crystal, and any on an element, but not those behind its hull of competing phases."]}}